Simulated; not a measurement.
{"formula": "La2MgPd5", "space_group": "I4mm", "property": "orbital make-up of the electronic states", "method": {"name": "r²SCAN, with Löwdin's projections of the states", "program": "our DFT code", "known_error": "In our tests on 61 crystals, our DFT code and VASP agreed within 0.05 eV on a centre and 1 point on a share nine times in ten, but another choice of orbitals often changes a share by 10 to 60% of itself, and typically moves a centre by 0.1 eV, or by 0.3 for an early metal's d and 0.7 for a metal's p."}, "notes": ["Our DFT code projects the states on free atoms' orbitals, made orthogonal by Löwdin's method, and our own script averages over energy, so counts and shares are approximate.", "A shell's centre is the mean energy of the middle 80% of its filled states, over all its element's atoms, and its marks are the means around their 10% and 90% points. Its count includes its share of the bonds, so a formally empty shell has one too.", "Energies are from the Fermi level, and states are counted down to −12 eV, or −17 for La 5d. A shell may have gaps between its marks, so its centre is a mean and needn't be a level. Weight in a distant band can pull a mark far out, and the centre too.", "Densities of states are of both spins, and are converged to about 5%, except beside narrow peaks and in dips. Those at the Fermi level are averaged over about 0.1 eV, so beside a steep edge they take in its tail.", "The d shell of La is wide enough to take in part of the neighbours' states, so its weight in the filled states and at the Fermi level can be too high.", "The f shell of La is empty in the free atom, so its count is mixed in from other states, and its weight in the filled states and at the Fermi level depends much on the projection."], "caution": "Some of these results are doubtful; see the notes after them.", "structure": {"cell": {"a": 6.381, "c": 8.011}, "sites": [["La", "4b", 0, 0.5, 0], ["Mg", "2a", 0, 0, 0.1787], ["Pd", "2a", 0, 0, 0.506], ["Pd", "8c", 0.2181, 0.2181, 0.7609]], "relaxed_in": "r²SCAN", "starting_structure": "a calculated one from the Alexandria database"}, "values": {"filled_shells": {"La 5d": {"electrons_per_atom": 2.1, "centre_eV": -3.02, "lower_mark_eV": -4.7, "upper_mark_eV": -0.6}, "La 4f": {"electrons_per_atom": 0.2, "centre_eV": -2.74, "lower_mark_eV": -4.2, "upper_mark_eV": -0.6}, "Pd 4d": {"electrons_per_atom": 9.3, "centre_eV": -3.29, "lower_mark_eV": -4.5, "upper_mark_eV": -2.1}}, "states_at_the_fermi_level_per_eV_per_atom": 0.43, "mean_states_per_eV_per_atom_in_ranges_from_the_fermi_level": {"−1.5 to 0 eV": 0.28, "−0.3 to 0 eV": 0.34, "0 to 0.3 eV": 0.37, "0 to 1.5 eV": 0.65}, "shares_at_the_fermi_level_percent": {"La 5d": 29, "Pd 4d": 25, "La 4f": 4, "the rest": 43}, "states_at_the_fermi_level_per_eV_per_atom_of_its_element": {"La 5d": 0.49, "La 4f": 0.063, "Pd 4d": 0.17}}, "ground_state": {"method": "r²SCAN", "program": "our DFT code", "energy_above_hull_meV_per_atom": 106, "magnetic_order": "none"}, "notes_on_the_results": {"notes": ["Within 1.5 eV of the Fermi level the density of states, per eV and atom and averaged over about 0.1 eV, is highest (1.07) at the upper end of that range. Within 1.5 eV of the Fermi level it is lowest (0.23) at −0.45 eV.", "The rest of the states lies in shells that aren't named, such as most elements' outer s, or in no orbital, as between the atoms. At the Fermi level it is so large that the named shells are a poor description. Most metals' empty p shells aren't projected on, so their neighbours' counts and shares take in part of that weight."]}, "run_times": {"this_property": ["Our DFT code, r²SCAN single point with density of states (8 atoms, 8×8×8 k-mesh, 15×15×15 k-mesh for the density of states): 38 s on 16 vCPUs (AMD EPYC)."]}}